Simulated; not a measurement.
{"formula": "CsNiNpSe3", "space_group": "P2_1/m", "property": "band gap", "method": {"name": "HSE06, without phonons or spin–orbit coupling", "program": "dft", "known_error": "In our tests HSE06 left no gap in two magnets that are measured to have one of about 1 eV or more."}, "notes": ["The calculation keeps the crystal's symmetry, so it could miss a gap that needs orbitals or charges to order, or atoms to pair.", "The remaining notes are on the crystal's structure and ground state.", "A partly filled 5f shell has several states in r²SCAN, and a calculation can end in one that is up to 0.1 eV per atom above the lowest, with another gap and another ranking of the magnetic orders.", "The ground state's moments on neptunium are the spins alone, without the orbital moments that spin–orbit coupling brings. The real moments on neptunium, and their order, may be quite different, or they may vanish.", "r²SCAN puts the filled 5f levels of neptunium too high and the empty ones too low, which can close a gap.", "Without a U, r²SCAN+rVV10 can turn an insulating sulfide or selenide with moments into a metal, as r²SCAN did GaV₄S₈ in our tests, though most such metals had no gap in HSE06 either.", "r²SCAN+rVV10 can give a metal moments that are too large, or that the real one lacks, and can choose the wrong order."], "caution": "The crystal's structure or ground state is in some doubt; see the notes after the results.", "values": {"band_gap_eV": 0.0}, "structure": {"cell": {"a": 9.76, "b": 4.111, "c": 9.807, "beta": 111.36}, "sites": [["Cs", "2e", 0.2057, 0.25, 0.2426], ["Ni", "2e", 0.0782, 0.25, 0.5904], ["Np", "2e", 0.6758, 0.25, 0.1552], ["Se", "2e", 0.1232, 0.25, 0.8497], ["Se", "2e", 0.5307, 0.25, 0.8392], ["Se", "2e", 0.8195, 0.25, 0.4639]], "relaxed_in": "r²SCAN+rVV10", "starting_structure": "a calculated one from the Alexandria database"}, "ground_state": {"method": "r²SCAN+rVV10", "program": "dft", "energy_above_hull_meV_per_atom": 17, "band_gap_eV": 0.0, "band_gap_with_spin_orbit_eV": 0.0, "magnetic_order": "antiferromagnetic", "kind_of_order_is_decided_in_this_method": false}, "notes_on_the_results": {"notes": ["The bands touch, cross or nearly do, so any gap is under 0.05 eV.", "The band edges aren't followed once the gap has closed, so how far the bands overlap or have crossed is unknown.", "The remaining notes are on the crystal's structure and ground state.", "The magnetic order is undecided, since the lowest states are too close to rank with confidence."]}, "run_times": {"this_property": ["HSE06 single point with band energies, 2 runs (24 atoms, 18 k-points, bands at 9 k-points, spin-polarised): 54 min to 1.9 h each on 32 vCPUs (Intel Xeon).", "PBEsol+U single point, 7 runs (24 atoms, 6 k-points, spin-polarised): 55 s to 7.5 min each on 4 vCPUs (Intel Xeon), summing to 29 min.", "PBEsol+U search for the lowest filling of the orbitals (24 atoms, 6 k-points, spin-polarised, light settings): 2.1 min on 16 vCPUs (Intel Xeon).", "PBEsol+U single point, with its SCF unconverged (24 atoms, 6 k-points, spin-polarised): 4.5 min on 4 vCPUs (Intel Xeon).", "Together these used 93 vCPU-hours."]}}